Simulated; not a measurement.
{"step": "CH3C(CH2)(CH3)N* → CH3C(CH2)CH3* + N*", "face": "Mo(111)", "about": "Part of a network of reactions for the thermal atomic layer deposition of Mo on itself. The slab was cut from the crystal at rev-vdW-DF2's lattice (a = 3.149 Å), and is 9.7 Å thick, with its lowest 50% of atoms held. In rev-vdW-DF2 its surface energy is 8% above that of the lowest face that was tried, (110). In rev-vdW-DF2's tests of this slab with Cl, CO and an adatom, a finer k-mesh than the energies' moved an energy of adsorption by up to 0.03 eV (1.5%), a wider cell (where the site was the same) by 0.010 eV (0.6%), and more held layers by 0.06 eV (3.7%), where the percentages are of those energies' mean size.", "method": "Plane-wave PAW DFT in our DFT code. rev-vdW-DF2 made the structures and vibrations, from starts that learned potentials proposed, and r²SCAN+rVV10, optB88-vdW and RPBE are single points on those structures. optB88-vdW is close kin to rev-vdW-DF2, so their agreement shows little, and RPBE has no dispersion, so it binds large fragments too weakly. A star marks what is adsorbed. Each fragment is alone in its cell on a clean face, where a film that grows is crowded and rough. Energies are electronic, with no zero-point energy unless they say so. The slab is Mo84, with its lowest 42 atoms held, in a cell of 1.20 nm² by 27.5 Å, with a dipole correction. Its k-mesh is 2×2 shifted for structures and 3×3 shifted for energies, which are extrapolated from a Gaussian smearing of 0.2 eV. Each energy had a search for lower electronic states. rev-vdW-DF2's also tested for a magnet, and the other methods have spin only where it found one. Wavenumbers are with the slab held still, so by the reduced mass the stretch of a bond to one of its atoms is too low, by up to about half where that atom is much the lighter. Reactants and products are each at their lowest found, and apart, from runs that aren't among those timed here. Atoms count as bonded within 1.22 times the sum of their covalent radii plus 0.1 Å, and hollows of different stacking aren't told apart.", "search": "The learned potential PET-MAD began 18 scans and 40 guesses with the bonds half made, and refined the lowest, which it also tried at 24 other places. Another learned potential climbed from 32 copies of the lowest tops. DFT tried 3 of the lowest paths, and a lower one may exist. Moves between sites and conformers are taken to be faster than the step. One calculator jumped between all these structures, which is the likely cause of any warning on its trajectory's energy.", "known_errors": ["Against 15 barriers of small molecules on Ru, Rh, Ir and NiAl, derived from measurements (three are those of functionals that match molecular beams, one of them RPBE), the mean absolute error was 0.41 eV (46% of the mean size) in rev-vdW-DF2, 0.50 (55%) in r²SCAN+rVV10, 0.35 (39%) in optB88-vdW and 0.16 (18%) in RPBE. On average rev-vdW-DF2 put the 7 from the gas 0.56 eV (77%) too low, the 5 splittings on the surface 0.29 eV (31%) too low and the 3 recombinations 0.28 eV (22%) too high. In rev-vdW-DF2, 29 differences between them of over 0.2 eV (0.87 on average) were 58% off, and 86% had the right sign. So rev-vdW-DF2 missed our pass mark (0.2 eV and 25%, with differences under 50% off and 85% right in sign). RPBE met it. Trends between faces are barely tested. No measured case had a halogen, a precursor or a large ligand, or was on Mo or a silicide.", "A random 162 steps were searched again on PET-MAD alone, about three times as hard and from another seed. In rev-vdW-DF2 its top was over 0.1 eV lower (about 14% of a typical barrier) in 24, and that much higher in 11. Only 10 of the lower ones were converged saddles that lead to the products, and those were at most 0.5 eV lower.", "As a test of the program alone, VASP made r²SCAN+rVV10 single points on the same structures for 1099 steps of smaller fragments without spin. Its barriers differed from our DFT code's by a mean 0.004 eV (0.6% of their mean size), and by at most 0.03."], "outcome": "The top is a saddle that was converged on DFT's forces, with a negative curvature along its mode. DFT relaxations from its two sides gave the structures before and after it. Those could stop at 0.05 eV/Å, so either may be a shelf and no true minimum.", "top_above_the_reactants_eV": {"rev-vdW-DF2": 0.42, "r²SCAN+rVV10": 0.48, "optB88-vdW": 0.4, "RPBE": 0.36, "range": "0.12 eV, 29% of their mean size (0.08 eV without RPBE)"}, "reaction_energy_eV": {"rev-vdW-DF2": -0.6, "r²SCAN+rVV10": -0.61, "optB88-vdW": -0.6, "RPBE": -0.64, "range": "0.04 eV, 7% of their mean size (0.01 eV without RPBE)", "signs": "agree"}, "rates": {"about": "By transition-state theory, at kT/h over the highest in free energy of the top and the two sides, with no tunnelling, diffusion or count of equivalent paths. Where two fragments meet, a constant is per site, and is to be multiplied by both coverages. The adsorbate's atoms vibrate harmonically on a rigid slab, with imaginary modes and those under 50 cm⁻¹ raised to that, which understates the entropy of what is loosely bound.", "°C": [200, 300, 400], "forward": {"rev-vdW-DF2_zero_point_change_to_the_top_eV": -0.04, "rev-vdW-DF2_prefactor_over_the_top_at_300_°C_per_s": "1.4e+13", "log10_rate_constant_per_s": {"rev-vdW-DF2": [9.0, 9.8, 10.3], "r²SCAN+rVV10": [8.4, 9.3, 9.9], "optB88-vdW": [9.2, 10.0, 10.5], "RPBE": [9.7, 10.4, 10.8], "range": [1.3, 1.1, 0.9], "range_without_RPBE": [0.8, 0.7, 0.6]}}, "backward": {"rev-vdW-DF2_zero_point_change_to_the_top_eV": 0.02, "rev-vdW-DF2_prefactor_over_the_top_at_300_°C_per_s": "6.4e+12", "log10_rate_constant_per_s": {"rev-vdW-DF2": [1.7, 3.6, 5.0], "r²SCAN+rVV10": [1.0, 3.1, 4.5], "optB88-vdW": [1.9, 3.9, 5.2], "RPBE": [1.9, 3.9, 5.2], "range": [0.9, 0.8, 0.7], "range_without_RPBE": [0.9, 0.8, 0.7]}}}, "in_rev-vdW-DF2": {"apart": {"CH3C(CH2)(CH3)N*": "C to 2 Mo; C to 1 Mo; N to 4 Mo", "CH3C(CH2)CH3*": "C to 2 Mo (×2); C to 1 Mo; H to 1 Mo", "N*": "N to 4 Mo"}, "along_the_path": {"before": {"eV_against_the_top_on_the_structures_mesh": -0.41, "parting_C4–N13_Å": 1.52, "bonded": "C to 2 Mo; C to 1 Mo; N to 4 Mo"}, "top": {"eV_against_the_top_on_the_structures_mesh": 0.0, "parting_C4–N13_Å": 2.02, "bonded": "C to 2 Mo; C to 1 Mo; N to 4 Mo"}, "after": {"eV_against_the_top_on_the_structures_mesh": -0.71, "parting_C4–N13_Å": 2.88, "bonded": "C to 2 Mo; C to 1 Mo (×2); N to 4 Mo"}}, "at_the_top": {"bonds_to_the_slab_Å": {"C1–Mo(s)": [2.27, 2.6], "C4–Mo(s)": [2.54], "N13–Mo(s)": [2.04, 2.13, 2.14, 2.18]}, "own_bonds_Å": {"C1–C4": 1.46, "C4–C5": 1.51, "C4–C9": 1.5}, "bader_charge_e": -1.43, "bader_charges_e": {"C1": -0.35, "C4": 0.05, "C5": 0.01, "C9": 0.04, "N13": -1.2}, "work_function_eV": {"clean": 4.27, "with_it": 3.69}, "d_band_centre_of_the_bonded_atoms_when_clean_eV": -0.18, "largest_move_of_a_slab_atom_Å": 0.19, "wavenumbers_cm-1": "266i 74 112 147 197 216 237 242 370 380 412 439 459 504 545 773 854 903 946 973 994 1031 1237 1242 1333 1356 1370 1382 1405 1408 1431 2825 2832 2859 2932 2934 2974 2988 2995", "structure_Å": "C1 0.00 0.00 1.74; H2 -0.53 0.84 2.21; H3 -0.62 -0.92 1.79; C4 1.39 -0.17 2.15; C5 2.04 1.00 2.84; H6 1.72 1.03 3.89; H7 3.14 0.92 2.80; H8 1.76 1.98 2.39; C9 1.81 -1.52 2.66; H10 2.90 -1.61 2.77; H11 1.33 -1.70 3.64; H12 1.49 -2.33 1.97; N13 2.47 -0.28 0.44; Mo(s) -0.84 -0.60 -0.64; Mo(s) 0.94 1.23 0.07; Mo(s) 1.74 -1.12 -1.37; Mo(s) 3.55 1.01 -0.72; Mo(s) 4.15 -1.54 0.02"}}, "run_times": ["a search for a fragment's poses with the learned potential PET-MAD (97 atoms): 558 s on 16 vCPUs (AMD EPYC).", "a search for a step's saddles with the learned potential PET-MAD (97 atoms): 1,517 s on 16 vCPUs (Intel Xeon).", "rev-vdW-DF2 search for a saddle and its ends in our DFT code, with the learned potential PET-MAD choosing the steps (97 atoms): 1,726 s on 16 vCPUs (AMD EPYC).", "rev-vdW-DF2 relaxation of a slab in our DFT code (84 atoms): 71 s on 16 vCPUs (Intel Xeon).", "rev-vdW-DF2 single point on a slab in our DFT code, with a search for lower electronic states, 3 runs (84 to 97 atoms): 73 to 595 s each on 16 vCPUs (AMD EPYC, Intel Xeon).", "r²SCAN+rVV10 single point on a slab in our DFT code, with a search for lower electronic states, 2 runs (84 to 97 atoms): 220 to 713 s each on 16 vCPUs (AMD EPYC).", "optB88-vdW single point on a slab in our DFT code, with a search for lower electronic states, 2 runs (84 to 97 atoms): 70 to 166 s each on 16 vCPUs (AMD EPYC, Intel Xeon).", "RPBE single point on a slab in our DFT code, with a search for lower electronic states, 2 runs (84 to 97 atoms): 80 to 146 s each on 16 vCPUs (AMD EPYC, Intel Xeon).", "searches for saddles and their ends with a learned potential, and not DFT (97 atoms): 19 s on one shared H100.", "rev-vdW-DF2 force constants of an adsorbate by finite differences in our DFT code, 3 runs (97 atoms): 1,035 to 2,672 s each on 16 vCPUs (AMD EPYC, Intel Xeon)."]}